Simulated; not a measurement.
{"formula": "TiPd3Au", "space_group": "P-1", "property": "electric field gradients and quadrupole couplings", "method": {"name": "r²SCAN", "program": "our DFT code", "known_error": "These runs use's own PAW data, which differ from the ground state's."}, "notes": ["The gradients are for atoms at rest. Vzz is the tensor's principal value of largest size. A coupling is the size of eQVzz/h, for the isotope's tabulated quadrupole moment Q (Stone, IAEA, INDC(NDS)-0833, 2021). A site's number counts its element's sites in the structure's order.", "Spin–orbit coupling is left out, which can move the gradients at and beside Au. In our tests it moved some heavy elements' by next to nothing, and Bi's in Bi₂Se₃ by over half."], "caution": "Some of these results are doubtful; see the notes after them.", "structure": {"cell": {"a": 4.862, "b": 5.554, "c": 6.249, "alpha": 77.87, "beta": 74.12, "gamma": 73.65}, "sites": [["Ti", "2i", 0.228, 0.2709, 0.6057], ["Pd", "1a", 0, 0, 0], ["Pd", "1c", 0, 0.5, 0], ["Pd", "2i", 0.1878, 0.7848, 0.6022], ["Pd", "2i", 0.41, 0.0893, 0.2162], ["Au", "2i", 0.3866, 0.5947, 0.2064]], "relaxed_in": "r²SCAN", "starting_structure": "a calculated one from the Alexandria database"}, "values": {"sites": {"Ti": {"Vzz_1e21_V_per_m2": -1.3, "asymmetry": 0.53, "isotope": "49Ti", "quadrupole_coupling_size_MHz": 7.74, "highest_NQR_line_MHz": 1.61}, "Pd1": {"Vzz_1e21_V_per_m2": 11.5, "asymmetry": 0.03, "isotope": "105Pd", "quadrupole_coupling_size_MHz": 183, "highest_NQR_line_MHz": 55.0}, "Pd2": {"Vzz_1e21_V_per_m2": 10.6, "asymmetry": 0.12, "isotope": "105Pd", "quadrupole_coupling_size_MHz": 169, "highest_NQR_line_MHz": 50.7}, "Pd3": {"Vzz_1e21_V_per_m2": 6.28, "asymmetry": 0.93, "isotope": "105Pd", "quadrupole_coupling_size_MHz": 100, "highest_NQR_line_MHz": 26.8}, "Pd4": {"Vzz_1e21_V_per_m2": -6.8, "asymmetry": 0.32, "isotope": "105Pd", "quadrupole_coupling_size_MHz": 108, "highest_NQR_line_MHz": 31.9}, "Au": {"Vzz_1e21_V_per_m2": 8.34, "asymmetry": 0.71, "Vzz_axis": "at 68° to its shortest bond (to Pd)", "isotope": "197Au", "quadrupole_coupling_size_MHz": 110, "highest_NQR_line_MHz": 59.6}}}, "ground_state": {"method": "r²SCAN", "program": "our DFT code", "energy_above_hull_meV_per_atom": 62, "magnetic_order": "none"}, "notes_on_the_results": {"notes": ["By Löwdin's projections in our DFT code, Au's d orbitals hold 9.62 electrons, and dxy + dx²−y² − (dxz + dyz)/2 − dz² is +0.02, with z along the axis of Vzz. These counts move charge from anions to cations, so they compare only between sites with like neighbours, and to about 0.03 electron. A positive imbalance makes Vzz more positive, but uneven p orbitals, which aren't counted, often outweigh it.", "The gradient at Pd1, Pd2, Pd3 and Pd4 is what is left of large parts that cancel. In our repeats of gradients over 0.3 × 10²¹ V/m² that passed our other checks, our DFT code's and VASP's sizes differed by over a quarter at 3 of 36 sites of Pd.", "The gradient at Au is less sure than the known error says. Those of linear gold(I) were 11 to 38% too small, and those of square-planar gold(III) up to 1.9 mm/s off, most of all where the measured one is near zero.", "At Ti, Pd1, Pd2, Pd3 and Pd4, a coarser mesh of k-points may change the gradient by up to a quarter, or by 0.04 × 10²¹ V/m² where it is small.", "Where the asymmetry is near 1, Vzz's sign and axis say little."]}, "run_times": {"this_property": ["Our DFT code, r²SCAN single point with electric field gradients (10 atoms, 2,618 k-points): 80 s on 16 vCPUs (Intel Xeon).", "Our DFT code, r²SCAN single point with electric field gradients on a coarser k-mesh as a check (10 atoms, 1,260 k-points): 89 s on 16 vCPUs (Intel Xeon).", "Our DFT code, r²SCAN single point (10 atoms, 560 k-points): 39 s on 16 vCPUs (Intel Xeon).", "Together these used 55 vCPU-minutes."]}}